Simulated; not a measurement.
{"formula": "ScSbTe3", "space_group": "Pnma", "property": "point defect", "of": {"defect": "Sn on Sb's site"}, "method": {"name": "r²SCAN+rVV10 supercell at one k-point, searched from several starting structures in PBEsol, corrected for its size, and set against HSE06's band edges", "program": "VASP 6.6.1, with our DFT code for the band edges and the permittivity, and pydefect 0.10.1 for the correction", "known_error": "Twenty donors' levels were 0.15 eV from measured ones on average, but the seven deeper than 0.1 eV were 0.4 off and the worst 1.4; formation energies were 0.5 eV off for Schottky and Frenkel pairs, nearly all in halides, and a like calculation of neutral oxygen vacancies was 0.8 eV off."}, "notes": ["Charges from +1 to −1 were calculated, in a supercell of 60 atoms whose images lie 10.5 Å apart. There, at one mean-value k-point, away from Γ, VASP relaxed eight defect structures with PBEsol, and then, with r²SCAN+rVV10, the best at each charge that the defect held. A relaxation stops, often at its first step in the second functional, once it is predicted to gain under 4 meV more in the first or 8 meV in the second, and that gain is counted. One that runs out of steps may have up to 50 meV left. The size correction (after Kumagai and Oba) uses a static permittivity of 19 to 35 by axis.", "Only the nearest neighbours are listed, so longer bonds may be left out.", "The remaining notes are on the crystal's structure and ground state.", "Without spin–orbit coupling, a narrow gap in r²SCAN+rVV10 of a compound of Sb, Te, Hg or Tl can be too wide as well as too narrow.", "With spin–orbit coupling a gap in r²SCAN+rVV10 is usually too narrow, so it needn't be nearer the real one than the gap without."], "caution": "The crystal's structure or ground state is in some doubt; see the notes after the results.", "values": {"host_band_gap_eV": 1.15, "stable_charges": [0, -1], "transition_levels": [{"charges": "0/-1", "above_valence_band_eV": 0.01, "below_conduction_band_eV": 1.14, "kind": "shallow acceptor"}], "formation_energy_with_fermi_level_at_valence_band_top_eV": {"0": 0.47, "-1": 0.48}, "formation_energy_with_fermi_level_in_mid_gap_eV": -0.09, "growth_for_these_energies": {"favours_the_defect": "most", "chemical_potentials_from_elements_at_0_K_eV": {"Sn": -0.65, "Sb": -0.32}, "in_equilibrium_with": ["the phases into which the crystal would decompose, in its place", "elemental Te", "solid Sb₂Te₃ from the Materials Project", "solid SnSb₆Te₁₀ (structure by analogy)"]}}, "structure": {"cell": {"a": 10.54, "b": 4.187, "c": 14.708}, "sites": [["Sc", "4c", 0.1518, 0.25, 0.0357], ["Sb", "4c", 0.047, 0.25, 0.6447], ["Te", "4c", 0.1666, 0.25, 0.4688], ["Te", "4c", 0.2885, 0.25, 0.2102], ["Te", "4c", 0.4944, 0.25, 0.6212]], "relaxed_in": "r²SCAN+rVV10", "starting_structure": "a calculated one from the Alexandria database"}, "ground_state": {"method": "r²SCAN+rVV10", "program": "our DFT code", "energy_above_hull_meV_per_atom": 21, "magnetic_order": "none"}, "notes_on_the_results": {"notes": ["Aligned by the mean electrostatic potential, HSE06's valence-band top lies 0.16 eV below r²SCAN+rVV10's, and its conduction-band bottom 0.17 eV above r²SCAN+rVV10's, whose gap is 0.83 eV with the supercell's settings. These values leave out spin–orbit coupling, which narrows the ground state's gap by 0.16 eV. Unless it is said below, a deep level stays put while those edges move, so its depth changes by that edge's shift.", "The level (0/−1) is shallow: no deeper state of its hole was found by a search that began in PBEsol, and a hydrogen-like model with a calculated band mass of 0.67 free-electron masses binds it by roughly 0.013 eV.", "At a charge of −1, it has 6 Te at 2.98 to 3.48 Å, where Sb had 6 Te at 2.88 to 3.50 Å.", "These energies put the crystal 21 meV per atom above its competing phases of other formulas, which is within the functional's error, so it is taken as level with them, which narrows the chemical potentials' range or fixes them.", "With the Fermi level less than 0.67 eV below the conduction-band bottom its energy is below zero, so it would form until it had pushed the Fermi level back.", "The remaining notes are on the crystal's structure and ground state.", "The ground state's band edges weren't searched for again with spin–orbit coupling, so its gap with that may be too wide."]}, "run_times": {"this_property": ["Our DFT code, r²SCAN single point, 2 runs (20 atoms): 11 s (16 k-points) and 35 s (60 k-points) on 4 vCPUs.", "Our DFT code, r²SCAN single point with band energies, 2 runs (20 atoms, 48 k-points): 9 s (bands at 12 k-points) and 27 s (bands at 75 k-points) on 16 vCPUs (AMD EPYC).", "Our DFT code, r²SCAN single point with band energies (20 atoms, 32 k-points, bands at 4 k-points): 28 s on 4 vCPUs (Intel Xeon 6975P-C).", "Our DFT code, HSE06 single point with band energies (20 atoms, 24 k-points, bands at 5 k-points): 6.2 min on 32 vCPUs (AMD EPYC).", "Our DFT code, r²SCAN DFPT Γ-point phonons, permittivity and Born charges with their ground state (20 atoms, 48 k-points, 180-point k-mesh for the density and further k-points of its own for the field's response): 19 s on one H100 GPU.", "Our DFT code, r²SCAN DFPT Γ-point phonons with their ground state (20 atoms, 144 k-points): 6.0 min on 16 vCPUs (AMD EPYC).", "pydefect, finite-size charge corrections, 7 runs: 2 to 3 s each on 4 vCPUs (AMD EPYC), summing to 20 s.", "Its runs, timed or not, include those on the perfect crystal, and any on an element, but not those behind its hull of competing phases."]}}